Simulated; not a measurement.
{"formula": "Hf0.952Co0.048S2", "space_group": "P-3m1", "property": "random alloy", "of": {"alloy": "Hf1-xCoxS2", "x": 0.048}, "method": {"name": "r²SCAN+rVV10 on a special quasirandom cell of 63 atoms, at 0 K and without the entropy of mixing", "program": "The DFT code, and icet 4.0 for the arrangement", "known_error": "We have no test on such alloys, and in our tests on eight alloys of two metals, the mixing energy missed the measured or fitted one by 17 meV per atom on average, and by 48 in Cu–Au."}, "notes": ["Hf and Co differ by an odd number of valence electrons. The cell has no spin and no defect to compensate that, where a real alloy may trap or compensate its carriers.", "In our tests two codes' mixing energies differed by up to 1.3 meV per atom, which here would be 0.09 eV in the interaction parameter.", "The cell holds a single Co atom, so it shows an isolated impurity and no clusters.", "The distances are means over each shared site's 6 nearest atoms."], "values": {"mixing_energy_meV_per_atom": 23.5, "interaction_parameter_eV_per_shared_site": 1.555, "formation_energy_eV_per_atom": -1.714, "density_g_per_cm3": 5.98, "volume_Å3_per_atom": 21.94, "volume_above_vegards_law_percent": -0.2, "mean_nearest_neighbour_distances_Å": {"Hf–S": 2.54, "Co–S": 2.36}}, "structure": {"cell": {"a": 3.616, "c": 5.813}, "sites": [[{"Hf": 0.952, "Co": 0.048}, "1a", 0, 0, 0], ["S", "2d", "1/3", "2/3", 0.2459]], "relaxed_in": "r²SCAN+rVV10", "starting_structure": "one between the relaxed HfS2 and CoS2, both begun in the structure of HfS2, which is a calculated one from the Materials Project"}, "ground_state": {"method": "r²SCAN+rVV10", "program": "dft", "energy_above_hull_meV_per_atom": 30}, "notes_on_the_results": {"notes": ["The cell has no gap in r²SCAN+rVV10, so HSE06 wasn't run.", "Among measured and predicted phases the hull is of HfS2 (P-3m1) and CoS2 (Pa-3), and lies 6 meV per atom below the end members in this structure, from which the mixing energy is taken.", "The mixing energy takes the end members on the cell's own k-points, and would be 23.4 meV per atom with them on their usual meshes. In our tests on small cells of metals, the k-points left errors of up to 4 meV per atom in the mixing energy.", "Neither end member was found to have moments, and the cell was calculated without spin. Another cell, which was started with parallel spins on Co, gave a mixing energy of 23.5 meV per atom, at x = 0.0476.", "The structure is the supercell's average, in HfS2's symmetry, and the atoms lie up to 0.18 Å from its sites. A learned potential took the relaxation's first steps, and DFT finished it.", "The formation energy is relative to hcp Hf, ferromagnetic fcc Co (lower in r²SCAN+rVV10 than its usual form) and orthorhombic S₈."]}, "run_times": {"this_property": ["r²SCAN+rVV10 single point, 2 runs (3 atoms): 5 s (144 k-points) and 11 s (196 k-points, spin-polarised) on 4 vCPUs.", "r²SCAN+rVV10 relaxation, 2 runs (3 atoms): 4 s (196 k-points, 6 steps) and 17 s (700 k-points, 5 steps) on 4 vCPUs.", "r²SCAN+rVV10 single point with band energies, 3 runs (3 atoms, 196 k-points): from 5 s (bands at 70 k-points) to 6 s (bands at 119 k-points) on 4 vCPUs (AMD EPYC), summing to 16 s.", "r²SCAN+rVV10+SOC single point with band energies (3 atoms, 144 k-points, bands at 11 k-points): 6 s on 4 vCPUs (AMD EPYC).", "The learned potential PET-OMat, first guess at the structure, which DFT may not use (3 atoms): 12 s on 4 vCPUs (AMD EPYC).", "r²SCAN+rVV10 single point, 15 runs: from 5 s (3 atoms, 240 k-points, spin-polarised) to 25 s (3 atoms, 1,680 k-points) on 4 vCPUs (AMD EPYC), summing to 2.8 min.", "r²SCAN+rVV10 single point, 7 runs: from 7 s (6 atoms, 432 k-points, spin-polarised, light settings) to 12 min (63 atoms, 80 k-points, spin-polarised) on 16 vCPUs (AMD EPYC), summing to 28 min.", "r²SCAN+rVV10 relaxation, 3 runs (3 atoms): from 7 s (384 k-points, 6 steps) to 11 s (450 k-points, 6 steps) on 4 vCPUs (AMD EPYC), summing to 28 s.", "r²SCAN+rVV10 relaxation, 4 runs: from 12 s (3 atoms, 5,600 k-points, 6 steps) to 17 min (63 atoms, 36 k-points, spin-polarised, 7 steps) on 16 vCPUs (AMD EPYC), summing to 28 min.", "r²SCAN+rVV10 single point with band energies (3 atoms, 1,176 k-points, bands at 560 k-points): 10 s on 4 vCPUs (AMD EPYC).", "The learned potential PET-OMat, relaxations of the shaken end members, with the choice of their supercell (63 atoms): 33 s on 4 vCPUs (AMD EPYC).", "icet and the learned potential PET-OMat, search for a special quasirandom structure, and its relaxation to start DFT from (63 atoms): 2.8 min on 4 vCPUs (AMD EPYC).", "Together these used 16 vCPU-hours.", "Of these, the runs added for a random alloy's supercell (methods run: r²SCAN+rVV10, a learned potential) used 16 vCPU-hours.", "A calculation may also rest on runs that weren't added for it.", "Its runs, timed or not, include those on its pure end members."]}}